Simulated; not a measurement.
{"formula": "Eu5Pb3", "space_group": "I4/mcm", "property": "Mössbauer parameters", "of": {"nucleus": "151Eu"}, "method": {"name": "r²SCAN", "program": "dft", "known_error": "In our tests its isomer shifts missed 26 measured ones by 1.3 mm/s on average, of a range of 14."}, "notes": ["The parameters are for atoms at rest. Velocities are for the γ ray of 21.54 keV. The coupling is eQVzz, for the ground level's tabulated quadrupole moment Q of +903 mb (Stone, IAEA, INDC(NDS)-0833, 2021). A site's number counts its element's sites in the structure's order.", "The isomer shift is against EuF₃, from the density at the nucleus by a straight line that is fitted to the measured shifts of 26 sites. It spreads the shifts of Eu(II) about half as widely again as they are measured. For Eu(III) it has held only in oxides and a fluoride. Beside Cl and Br, r²SCAN left that ion partly divalent, and its shift 4 mm/s too low. We haven't compared this nucleus's calculated couplings with measured ones.", "Spin–orbit coupling is left out, which can move the gradients at and beside Eu and Pb. In our tests it moved some heavy elements' by next to nothing, and Bi's in Bi₂Se₃ by over half.", "The gradients are those of the magnetic state, whose order, uneven filling of the orbitals or slight distortion can give a site a gradient or an asymmetry that the structure's symmetry forbids.", "In a metal, Eu that is really trivalent or of intermediate valence can come out too nearly divalent, with a shift that is several mm/s too low.", "The remaining notes are on the crystal's structure and ground state.", "r²SCAN puts Eu's filled 4f levels too high, which narrows the gap of a compound of divalent Eu or closes it, and its volume can be 5% too small.", "r²SCAN can choose the wrong magnetic order in a metal."], "caution": "The crystal's structure or ground state is in some doubt; see the notes after the results.", "structure": {"cell": {"a": 12.92, "c": 6.461}, "sites": [["Eu", "4b", 0, 0.5, 0.25], ["Eu", "16k", 0.0848, 0.2175, 0], ["Pb", "4a", 0, 0, 0.25], ["Pb", "8h", 0.1585, 0.6585, 0]], "relaxed_in": "r²SCAN", "starting_structure": "a measured one from the Crystallography Open Database"}, "values": {"sites": {"Eu1": {"isomer_shift_mm_per_s": -6.2, "quadrupole_coupling_mm_per_s": 29.53, "Vzz_1e21_V_per_m2": 23.5, "asymmetry": 0, "Vzz_axis": "along c (towards a neighbouring Eu)"}, "Eu2": {"isomer_shift_mm_per_s": -8.9, "quadrupole_coupling_mm_per_s": -7.07, "Vzz_1e21_V_per_m2": -5.63, "asymmetry": 0.4, "Vzz_axis": "at right angles to c (towards a neighbouring Pb)"}}, "mean_isomer_shift_mm_per_s": -8.4}, "ground_state": {"method": "r²SCAN", "program": "dft", "energy_above_hull_meV_per_atom": 0, "magnetic_order": "antiferromagnetic"}, "notes_on_the_results": {"notes": ["No hyperfine field is given, since in our tests at Eu and Gd its contact part was 3 to 8 times the whole measured field.", "The remaining notes are on the crystal's structure and ground state.", "Learned potentials relaxed some other structures of this formula and put them higher, and DFT didn't calculate them, so one may still be lower.", "Spin–orbit coupling takes the ground state's density of states at the Fermi level from 1.47 to 2.06 per eV per atom. So large a change may come from a sharp peak, and is then unreliable."]}, "run_times": {"this_property": ["r²SCAN single point with electric field gradients, 2 runs (32 atoms, spin-polarised): 85 s (72 k-points) and 1.9 min (90 k-points) on 16 vCPUs (AMD EPYC)."]}}